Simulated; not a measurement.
{"formula": "Sr4Bi6O19", "space_group": "I23", "property": "elastic stiffness", "method": {"name": "r²SCAN, from the stresses under strains of about 1% with the atoms relaxed, at 0 K", "program": "dft", "known_error": "In our tests of r²SCAN on semiconductors and insulators without moments, the bulk modulus was typically 6% from the measured one (167 crystals), and the shear modulus 4%, mostly too high (57)."}, "notes": ["The constants are the independent ones, in Voigt's notation.", "The first three moduli are a polycrystal's, as Hill's means of Reuss's and Voigt's bounds, and they give the sound speeds and the Debye temperature. The hydrostatic bulk modulus is a single crystal's, in the limit of zero pressure. The minimum conductivity is Cahill's estimate of what vibrations alone would carry in the same solid fully disordered, at high temperature, and isn't the crystal's.", "An elastically stable crystal can still have unstable vibrations.", "The values leave out spin–orbit coupling."], "structure": {"cell": {"a": 9.717}, "sites": [["Sr", "8c", 0.1433, 0.1433, 0.1433], ["Bi", "12e", 0.1665, 0.5, 0], ["O", "2a", 0, 0, 0], ["O", "12d", 0.3574, 0, 0], ["O", "24f", 0.0087, 0.2845, 0.6783]], "relaxed_in": "r²SCAN", "starting_structure": "a calculated one from the Alexandria database"}, "values": {"bulk_modulus_GPa": 54.5, "shear_modulus_GPa": 30.9, "young_modulus_GPa": 78.0, "poisson_ratio": 0.26, "elastically_stable": true, "elastic_constants_GPa": {"C11": 134, "C12": 14.6, "C44": 19.2}, "density_g_per_cm3": 6.91, "hydrostatic_bulk_modulus_GPa": 54.5, "bulk_modulus_bounds_GPa": [54.5, 54.5], "shear_modulus_bounds_GPa": [26.4, 35.4], "universal_anisotropy_index": 1.7, "bulk_over_shear_modulus": 1.76, "young_moduli_along_x_y_z_GPa": [131, 131, 131], "linear_compressibilities_along_x_y_z_per_TPa": [6.12, 6.12, 6.12], "longitudinal_sound_speed_km_per_s": 3.72, "transverse_sound_speed_km_per_s": 2.12, "mean_sound_speed_km_per_s": 2.35, "debye_temperature_K": 279, "minimum_lattice_thermal_conductivity_W_per_m_K": 0.7}, "ground_state": {"method": "r²SCAN", "program": "dft", "energy_above_hull_meV_per_atom": 66, "magnetic_order": "none"}, "notes_on_the_results": {"notes": ["The remaining notes are on the crystal's structure and ground state.", "At its size, the gap in r²SCAN is typically 20 to 40% too narrow, by our tests, and can be under half the real one."]}, "run_times": {"this_property": ["r²SCAN relaxation in a fixed cell for the elastic constants, 3 runs (29 atoms, 5×5×5 k-mesh): from 28 s (3 steps) to 1.9 min (5 steps) on 16 vCPUs (AMD EPYC), summing to 4.2 min.", "r²SCAN single point for the elastic constants (29 atoms, 5×5×5 k-mesh): 34 s on 4 vCPUs (AMD EPYC).", "Together these used 70 vCPU-minutes."]}}